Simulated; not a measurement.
{"formula": "AgZnPS4", "space_group": "Pna2_1", "property": "lattice thermal conductivity", "of": {"temperature_K": 600}, "method": {"name": "the phonons' Boltzmann equation with three-phonon, four-phonon and isotope scattering, and wave-like tunnelling between branches, on forces from r²SCAN", "program": "The DFT code, phono3py 4.13 and FourPhonon 1.3, with our own scripts for the force constants", "known_error": "Our test against measurement left out runs that failed such a check."}, "notes": ["Wavevectors q are in the reciprocal axes of the conventional cell.", "The remaining notes are on the crystal's structure and ground state.", "r²SCAN puts Cu's and Ag's filled d levels too high, so such a compound's gap is typically 0.6 to 1.1 eV too narrow, and can close."], "caution": "Some of these results are doubtful; see the notes after them.", "values": {"conductivity_W_per_m_K": null}, "structure": {"cell": {"a": 12.589, "b": 7.609, "c": 6.117}, "sites": [["Ag", "4a", 0.0731, 0.2195, 0], ["Zn", "4a", 0.1589, 0.4846, 0.4966], ["P", "4a", 0.0952, 0.7314, 0.9945], ["S", "4a", 0.0624, 0.2326, 0.4133], ["S", "4a", 0.113, 0.7482, 0.3295], ["S", "4a", 0.168, 0.9465, 0.8549], ["S", "4a", 0.1696, 0.5099, 0.881]], "relaxed_in": "r²SCAN", "starting_structure": "a measured one from the Crystallography Open Database"}, "ground_state": {"method": "r²SCAN", "program": "dft", "energy_above_hull_meV_per_atom": 0, "magnetic_order": "none"}, "notes_on_the_results": {"notes": ["The conductivity isn't settled, since the mesh of phonons is too coarse for it.", "The solution itself came to 0.74 W/(m K), as a mean over directions. That and the figures below may be far off, and count as no values. The force constants were fitted to the forces in 70 randomly displaced supercells, with Born charges found by perturbation theory with r²SCAN.", "By direction, the solution came to 0.62 W/(m K) along a, 0.76 along b and 0.85 along c.", "The heat capacity is 1.91 MJ/(m³ K). In displacements as large as classical thermal motion's, the cubic forces are 26% of the harmonic ones. The strongest bonds set that figure, which says little of a loosely held atom. Over all the modes, most of which carry little heat, the phonons' widths are on average 8.0% of their frequencies. Four-phonon collisions make 28% of the scattering of those that carry the heat.", "Half of the heat is carried by phonons below 25 cm⁻¹, and nine tenths below 55, in a spectrum that reaches 569 and whose widest gap runs from 409 to 497. Half is carried by free paths of over 29 nm, in modes that hold 0.21% of the heat capacity. Half is carried by phonons that are faster than 2.0 km/s, and half by those that live longer than 15 ps. These medians follow whichever modes still carry the heat, so more scattering can raise them.", "By frequency, 32% of the heat is carried below 20 cm⁻¹, and from there, in steps of 10 cm⁻¹, the shares are 37, 15, 5, 2, 1, 2, 2 and 1%, with 4% above 100. By branch, counted from the lowest at each wavevector, the first 6 carry 40, 29, 14, 2, 1 and 1%, and the other 78 together 13%.", "These are the 8 modes with the largest shares of the heat on this mesh of 189 wavevectors, each with its number of equivalent wavevectors, its frequency, speed and lifetime, and their joint share: branch 1 at q = (0, 0, 1/9), ×2, 13 cm⁻¹, 2.0 km/s, 83 ps, 6.8%; branch 3 at q = (0, 0, 1/9), ×2, 28 cm⁻¹, 4.2 km/s, 19 ps, 6.5%; branch 1 at q = (0, 1/7, 0), ×2, 15 cm⁻¹, 2.3 km/s, 58 ps, 6.3%; branch 1 at q = (1/3, 0, 0), ×2, 19 cm⁻¹, 2.0 km/s, 39 ps, 5.4%; branch 2 at q = (1/3, 1/7, 0), ×4, 24 cm⁻¹, 1.9 km/s, 26 ps, 4.9%; branch 1 at q = (0, 1/7, 1/9), ×4, 19 cm⁻¹, 2.1 km/s, 29 ps, 4.9%; branch 2 at q = (0, 1/7, 0), ×2, 15 cm⁻¹, 2.4 km/s, 38 ps, 4.5%; branch 3 at q = (0, 1/7, 1/9), ×4, 36 cm⁻¹, 3.5 km/s, 8.2 ps, 3.8%. The modes nearest Γ also stand for the longer waves that the mesh misses, so their shares, and those of the lowest frequencies, depend on the mesh. The four-phonon rates are sampled at random, so the lifetime and share of a mode that is scattered mostly that way can be far off.", "It would be 33% higher without four-phonon scattering, the same with one isotope of each element, and the same by relaxation times, which treat every collision as resisting the flow. Tunnelling between modes gives 26% of it, or 0.19 W/(m K), which is left out of the shares of the heat above. Our own correction for the longest sound waves, which phono3py's mesh samples poorly, gives 17% of the conductivity. In grains of 100 nm, whose walls scatter every phonon, it is 0.56 W/(m K), or 76% as much. Of the heat in those grains, tunnelling aside, half is carried below 28 cm⁻¹ and nine tenths below 85, and the lowest three branches carry 76%. With the bulk crystal's tunnelling, the conductivity within such a grain is 0.49 W/(m K) along a, 0.57 along b and 0.63 along c. Tunnelling isn't calculated again for the mean values without four-phonon scattering, with one isotope of each element and in grains, but is held at 0.19 W/(m K).", "By the fitted force constants, the lowest optical mode at Γ is 38 cm⁻¹, moving the atoms mostly along b, with 80% of its kinetic energy on Ag and 16% on S; and the lowest mode of the waves that double the cell, at q = (1/2, 0, 0), is 27 cm⁻¹, with 44% of its kinetic energy on Ag, 32% on S and 17% on Zn. Under 40 cm⁻¹ the fit can be off by tens of cm⁻¹, and can hide a weak instability.", "At 600 K its phonons are strongly damped. Heat then also shifts their frequencies, which is left out, and can change the value by a third or more.", "A separate calculation of its harmonic spectrum, by frozen waves, found no imaginary mode at its own wavevectors."]}, "run_times": {"this_property": ["Drawing of randomly displaced supercells: 3 s on 4 vCPUs (AMD EPYC).", "r²SCAN single point, 74 runs: from 19 s (84 atoms, 6 k-points) to 63 s (140 atoms, 4 k-points) on 16 vCPUs (AMD EPYC), summing to 41 min.", "r²SCAN DFPT permittivity and Born charges with their ground state (28 atoms, 36 k-points, further k-points of its own for the field's response): 1.7 min on 16 vCPUs (AMD EPYC).", "phono3py and FourPhonon, phonon Boltzmann transport with three-phonon scattering and randomly sampled four-phonon processes, after a fit of force constants to given forces (28 atoms, 189 three-phonon q-points): 7.3 min on 16 vCPUs (Intel Xeon).", "Together these used 13 vCPU-hours."]}}